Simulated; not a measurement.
{"step": "Pt(CH3)3(Cp)* + H* → Pt(CH3)2(Cp)* + CH4*", "covered_by": "H*, 4 in the cell, or 2.5 a nm²", "abbreviations": {"Cp": "cyclopentadienyl, C5H5"}, "face": "PtSi(011)", "about": "Part of a network of reactions for the thermal atomic layer deposition of PtSi on itself. The slab was cut from the crystal at rev-vdW-DF2's lattice (a = 5.657, b = 3.626, c = 5.967 Å), and is 8.2 Å thick, with its lowest 50% of atoms held and Si outermost. In rev-vdW-DF2 it had the lowest surface energy of 37 endings of 9 low-index faces that aren't polar, each in its smallest cell, at chemical potentials midway between those of the film's equilibria with its two neighbouring solids. In rev-vdW-DF2's tests of this slab with Cl, CO and an adatom, a finer k-mesh than the energies' moved an energy of adsorption by up to 0.02 eV (1.4%), and more held layers by 0.11 eV (9.7%), where the percentages are of those energies' mean size.", "method": "Plane-wave PAW DFT in our DFT code. rev-vdW-DF2 made the structures and vibrations, from starts that learned potentials proposed, and r²SCAN+rVV10, optB88-vdW and RPBE are single points on those structures. optB88-vdW is close kin to rev-vdW-DF2, so their agreement shows little. RPBE has no dispersion, so it binds large fragments too weakly, to the slab and to each other. A star marks what is adsorbed. Energies are electronic, with no zero-point energy unless they say so. PET-MAD ran with D3 dispersion. The slab is Pt48Si48, with its lowest 48 atoms held, in a cell of 1.58 nm² by 27.5 Å, with a dipole correction. Its k-mesh is 2×2 shifted for structures and 2×2 shifted for energies, which are extrapolated from a Gaussian smearing of 0.2 eV. Each energy had a search for lower electronic states. rev-vdW-DF2's also tested for a magnet, and the other methods have spin only where it found one. In a bond or a structure the slab's atoms are marked (s) and the layer's (l), and z is from the slab's highest atom under the layer alone. Atoms count as bonded within 1.22 times the sum of their covalent radii plus 0.1 Å, and hollows of different stacking aren't told apart. Wavenumbers are with the slab held still, so by the reduced mass the stretch of a bond to one of its atoms is too low, by up to about half where that atom is much the lighter. The layer is held still too, so the stretch of a heavy atom's bond to one of its light atoms can be several times too low. The layer's copies are spectators, and whatever the equation names is added to them. Every structure has that same count, which stay whole on the slab but are arranged anew, and its energy is taken against the layer alone, as its own search arranged it, which needn't be the lowest way. What is added can squeeze the spectators into the rest of a small cell, which can cost more than on a wide face at this coverage. Only a metal atom that is added, bare or in a complex, may bond to spectators, and not if one of its ligands is their like. Any other bond to one counts as another species, and so as another step. Whether such a layer would form, or last at a process's temperature, isn't tested here. Each reactant and product is at its lowest found, in a cell of its own with the whole layer. But Pt(CH3)3(Cp)* was sought by landing the free molecule, so a lower form may lie behind a barrier. A path may pass through such a form, and the values still count from the given one.", "the_layer_alone_in_rev-vdW-DF2": {"copies_by_their_bonds": {"H to 1 Si": 4}}, "search": "The learned potential PET-MAD began 18 scans and 40 guesses with the bonds half made, tried tops in 64 further arrangements of the spectators, and refined the lowest. DFT tried 3 of its lowest paths, and a lower one may exist. Moves between sites, of the spectators too, are taken to be faster than the step.", "known_errors": ["Against 15 barriers of small molecules on Ru, Rh, Ir and NiAl, derived from measurements (three are those of functionals that match molecular beams, one of them RPBE), the mean absolute error was 0.41 eV (46% of the mean size) in rev-vdW-DF2, 0.50 (55%) in r²SCAN+rVV10, 0.35 (39%) in optB88-vdW and 0.16 (18%) in RPBE. On average rev-vdW-DF2 put the 7 from the gas 0.56 eV (77%) too low, the 5 splittings on the surface 0.29 eV (31%) too low and the 3 recombinations 0.28 eV (22%) too high. In rev-vdW-DF2, 29 differences between them of over 0.2 eV (0.87 on average) were 58% off, and 86% had the right sign. So rev-vdW-DF2 missed our pass mark (0.2 eV and 25%, with differences under 50% off and 85% right in sign). RPBE met it. Trends between faces are barely tested. No measured case had a halogen, a precursor or a large ligand, or was on Mo or a silicide.", "In all 26 whole reactions that were checked against tabulated enthalpies (of metal halides, carbonyls and RuO₄), all four methods put the way from the gaseous precursor to the film too far uphill, by a mean 1.6 to 1.9 eV a molecule (47% to 57% of the mean size). Their spread doesn't show this error, and how it's shared among the steps is unknown.", "That check is of clean faces. Among spectators only two values were checked, water's binding among O on Ru and CO's barrier to burning among O on Rh (with 0.44 of a layer, against the measured 0.5), and the mean absolute error was 0.18 eV (20% of the mean size) in rev-vdW-DF2, 0.33 (37%) in r²SCAN+rVV10, 0.18 (21%) in optB88-vdW and 0.27 (30%) in RPBE. These are too few for a pass.", "A lower arrangement may exist. A fragment that is no step's reactant has seldom had such a start.", "Of 161 random states and tops on covered faces, a search twice as long from another seed found one lower by over 0.1 eV for 29 (18%), by 1.12 eV at most, and only a higher one for 25. It found one for 1 of the 2 that had none.", "In 14 random cases with no spin in the narrower cells, VASP's r²SCAN+rVV10 gave the saddles' heights over their two ends within 0.008 eV of this program's on average (1.0% of their mean size), and 0.04 eV at worst."], "outcome": "The top is a saddle that was converged on DFT's forces, with a negative curvature along its mode. DFT relaxations from its two sides gave the structures before and after it. Those could stop at 0.05 eV/Å, so either may be a shelf and no true minimum.", "top_above_the_reactants_eV": {"covered": {"rev-vdW-DF2": 1.01, "r²SCAN+rVV10": 1.13, "optB88-vdW": 0.98, "RPBE": 1.07, "range": "0.15 eV, 14% of their mean size (0.15 eV without RPBE)"}, "clean": {"rev-vdW-DF2": 1.0, "r²SCAN+rVV10": 1.12, "optB88-vdW": 0.98, "RPBE": 1.09}}, "rise_of_the_top_from_the_clean_face_eV": {"rev-vdW-DF2": 0.04, "r²SCAN+rVV10": 0.07, "optB88-vdW": 0.03, "RPBE": 0.05, "range": "0.04 eV, of values near zero (0.04 eV without RPBE)", "signs": "too near zero to tell"}, "rates": {"about": "By transition-state theory, at kT/h over the highest in free energy of the top and the two sides, with no tunnelling, diffusion or count of equivalent paths. Where two fragments meet, a constant is per site, and is to be multiplied by both coverages. The adsorbate's atoms vibrate harmonically on a rigid slab, with imaginary modes and those under 50 cm⁻¹ raised to that, which understates the entropy of what is loosely bound. They leave out the layer's own vibrations and the entropy of its arrangements. The products apart have no energy here, so no rise to them is counted.", "°C": [200, 300, 400], "forward": {"rev-vdW-DF2_zero_point_change_to_the_top_eV": -0.08, "rev-vdW-DF2_prefactor_over_the_top_at_300_°C_per_s": "1.6e+12", "log10_rate_constant_per_s": {"rev-vdW-DF2": [2.3, 4.0, 5.3], "r²SCAN+rVV10": [0.9, 2.9, 4.3], "optB88-vdW": [2.6, 4.3, 5.5], "RPBE": [1.6, 3.4, 4.8], "range": [1.7, 1.4, 1.2], "range_without_RPBE": [1.7, 1.4, 1.2]}}}, "in_rev-vdW-DF2": {"apart": {"Pt(CH3)3(Cp)*": "C to 1 Si", "H*": "H to 1 Si"}, "along_the_path": {"before": {"eV_against_the_top_on_the_structures_mesh": -0.77, "parting_Pt1–C10_Å": 2.08, "forming_C10–H24_Å": 3.54, "bonded": "C to 1 Si; H to 1 Si"}, "top": {"eV_against_the_top_on_the_structures_mesh": 0.0, "parting_Pt1–C10_Å": 2.49, "forming_C10–H24_Å": 1.6, "bonded": "C to 1 Si; H to 1 Si"}, "after": {"eV_against_the_top_on_the_structures_mesh": -1.4, "parting_Pt1–C10_Å": 4.08, "forming_C10–H24_Å": 1.1, "bonded": "C to 1 Si"}}, "at_the_top": {"bonds_to_the_slab_Å": {"C14–Si(s)": [2.0], "H24–Si(s)": [1.63]}, "own_bonds_Å": {"Pt1–C2": 2.05, "Pt1–C6": 2.05, "Pt1–C10": 2.49, "Pt1–C16": 2.46, "C14–C16": 1.49, "Pt1–C18": 2.28, "C16–C18": 1.39, "Pt1–C20": 2.28, "C18–C20": 1.46, "Pt1–C22": 2.46, "C14–C22": 1.49, "C20–C22": 1.39}, "bader_charge_e": -0.58, "bader_charges_e": {"Pt1": 0.35, "C2": -0.1, "C6": -0.1, "C10": -0.1, "C14": -0.5, "C16": -0.08, "C18": -0.07, "C20": -0.07, "C22": -0.08}, "work_function_eV": {"the_layer_alone": 4.96, "with_it": 4.18}, "wavenumbers_cm-1": "901i 26 39 54 64 93 101 113 118 131 158 184 201 204 211 224 234 245 350 373 547 551 554 608 625 757 768 777 791 798 800 811 835 838 890 903 925 975 1004 1012 1031 1056 1079 1089 1199 1202 1227 1256 1332 1339 1349 1386 1397 1399 1409 1412 1421 1452 2920 2922 2950 2999 2999 3008 3011 3013 3115 3119 3132 3141 3194 3204", "to_the_nearest_spectators_Å": ["H17–H(l) 2.62", "H12–H(l) 2.70", "H11–H(l) 2.77"], "structure_Å": "Pt1 0.00 0.00 4.17; C2 1.70 0.65 5.11; H3 2.23 1.35 4.46; H4 2.38 -0.16 5.40; H5 1.38 1.18 6.02; C6 0.14 -1.78 5.18; H7 1.16 -2.02 5.52; H8 -0.52 -1.70 6.06; H9 -0.23 -2.59 4.53; C10 1.65 -1.09 2.67; H11 0.84 -1.68 2.24; H12 1.89 -0.11 2.26; H13 2.25 -1.51 3.47; C14 -1.05 0.60 1.66; H15 -0.22 0.06 1.17; C16 -1.87 -0.22 2.59; H17 -2.30 -1.19 2.33; C18 -2.17 0.52 3.73; H19 -2.90 0.26 4.49; C20 -1.37 1.75 3.69; H21 -1.41 2.55 4.42; C22 -0.61 1.73 2.52; H23 0.09 2.50 2.21; H24 2.64 -1.75 1.59; Si(s) -1.94 1.12 -0.05; Si(s) 2.81 -1.84 -0.03; H(l) -4.77 -1.30 1.45; H(l) 3.69 1.72 1.42; H(l) 0.04 -4.20 1.43"}}, "run_times": ["a search for a fragment's layers with the learned potential PET-MAD (133 atoms): 5,691 s on 16 vCPUs (AMD EPYC).", "anneals by molecular dynamics, and relaxations with a learned potential, and not DFT (100 atoms): 104 s on one shared H100.", "relaxations with a learned potential, and not DFT (100 atoms): 1 s on one shared H100.", "rev-vdW-DF2 relaxation of a slab in our DFT code, 4 runs (100 atoms): 81 to 150 s each on 16 vCPUs (AMD EPYC).", "rev-vdW-DF2 single point on a slab in our DFT code, with a search for lower electronic states, 4 runs (100 to 124 atoms): 68 to 984 s each on 16 vCPUs (AMD EPYC, Intel Xeon).", "a search for a fragment's poses with the learned potential PET-MAD (119 atoms): 1,479 s on 16 vCPUs (Intel Xeon).", "a search for a step's saddles with the learned potential PET-MAD, 2 runs (120 to 124 atoms): 2,390 to 2,958 s each on 16 vCPUs (AMD EPYC, Intel Xeon).", "a search for a fragment's poses among spectators with the learned potential PET-MAD (123 atoms): 1,316 s on 16 vCPUs (Intel Xeon).", "rev-vdW-DF2 search for a saddle and its ends in our DFT code, with the learned potential PET-MAD choosing the steps (124 atoms): 5,021 s on 16 vCPUs (Intel Xeon).", "r²SCAN+rVV10 single point on a slab in our DFT code, with a search for lower electronic states, 2 runs (100 to 124 atoms): 334 to 440 s each on 16 vCPUs (Intel Xeon).", "optB88-vdW single point on a slab in our DFT code, with a search for lower electronic states, 2 runs (100 to 124 atoms): 48 to 57 s each on 16 vCPUs (AMD EPYC).", "RPBE single point on a slab in our DFT code, with a search for lower electronic states, 2 runs (100 to 124 atoms): 44 to 51 s each on 16 vCPUs (AMD EPYC, Intel Xeon).", "rev-vdW-DF2 force constants of an adsorbate by finite differences in our DFT code, 4 runs (124 atoms): 947 to 1,935 s each on 16 vCPUs (AMD EPYC, Intel Xeon)."]}